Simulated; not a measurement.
{"formula": "Na2Mn2Cl3F3", "space_group": "R32", "property": "effective masses", "method": {"name": "r²SCAN+U without spin–orbit coupling or phonons, as the bare bands' conductivity masses, averaged over each edge's carriers at 300 K", "program": "The DFT code and BoltzTraP2 26.3.1"}, "notes": ["A carrier's mass is the harmonic mean over directions.", "The distance to the next band is the least at one k-point, among the states within 0.1 eV of the edge.", "The moments are held in their order, which a real crystal may have lost at 300 K. Another order, even of nearly the same energy, can halve or double a heavy mass.", "These masses can depend strongly on the U, and with the same U two codes differed by a quarter in one of our tests. Real carriers in such a crystal may hop as small polarons, which are left out.", "Coordinates of k are in the reciprocal axes of the conventional cell.", "The remaining notes are on the crystal's structure and ground state.", "In our tests on five chlorides and bromides, the gap in r²SCAN with a U was up to 1.5 eV too narrow. We have tested no fluoride, whose gap may be several eV too narrow.", "r²SCAN+U can choose the wrong magnetic order, or give one to a crystal that really has none."], "caution": "Some of these results are doubtful; see the notes after them.", "values": {"electron_mass_mₑ": 0.48, "electron_masses_by_direction_mₑ": {"in the ab plane": 0.51, "along c": 0.43}, "electron_density_of_states_mass_mₑ": 0.48, "effective_density_of_conduction_states_at_300_K_per_cm3": 8.2e+18, "conduction_bottom_at": "Γ", "distance_to_the_next_conduction_band_of_its_spin_eV": 0.78, "hole_mass_mₑ": 9.0, "hole_masses_by_direction_mₑ": {"in the ab plane": 11, "along c": 6.8}, "hole_density_of_states_mass_mₑ": 13, "effective_density_of_valence_states_at_300_K_per_cm3": 1.2e+21, "valence_top_at": "near k = (0, 0, 0.33)", "distance_to_the_next_valence_band_of_its_spin_eV": 0.0}, "structure": {"cell": {"a": 6.227, "c": 16.178}, "sites": [["Na", "6c", 0, 0, 0.1366], ["Mn", "6c", 0, 0, 0.4095], ["Cl", "9d", 0.3161, 0, 0], ["F", "9e", 0.7422, 0, 0.5]], "relaxed_in": "r²SCAN+U (U = 1.7 eV on Mn)", "starting_structure": "a calculated one, made by putting other elements into a structure from the Materials Project or the Crystallography Open Database and relaxing it with the learned potential PET-OMat"}, "ground_state": {"method": "r²SCAN+U", "program": "dft", "energy_above_hull_meV_per_atom": 41, "magnetic_order": "antiferromagnetic"}, "notes_on_the_results": {"on_the_method": {"known_error": "We have no test on magnets or on bands as narrow as its holes', whose masses depend strongly on the functional and the U, and whose real carriers often hop as small polarons."}}, "run_times": {"this_property": ["r²SCAN+U single point with band energies, 5 runs (10 atoms, 6×6×6 k-mesh, spin-polarised): from 16 s (bands at 60 k-points) to 56 s (bands at 320 k-points) on 16 vCPUs (Intel Xeon), summing to 2.9 min.", "r²SCAN+U single point with band energies (10 atoms, 6×6×6 k-mesh, bands at 1 k-point, spin-polarised): 25 s on 4 vCPUs (Intel Xeon).", "BoltzTraP2, band interpolation and Boltzmann transport (10 atoms, 6 bands, 413 irreducible k-points): 6 s on 4 vCPUs (AMD EPYC).", "Together these used 48 vCPU-minutes."]}}